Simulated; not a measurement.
{"material": "amorphous Si₇₄Ca₂₆ oxynitride with 35% N", "family": "silicate glasses and oxynitrides", "design": {"base": "Si", "second": "Ca", "second_percent": 26, "third": null, "third_percent": 0, "fourth": null, "fourth_percent": 0, "nitrogen": 35}, "nominal_atomic_percent": {"Ca": 10.48, "N": 20.89, "O": 38.8, "Si": 29.83}, "method": "One cell of this glass, which learned potentials quenched from the melt and DFT then relaxed. One cell's values scatter about the glass's. Springs kept the hot anions from pairing. So fast a quench leaves more disorder than a real glass has, and the composition may really crystallise or unmix. VASP then calculated the cells in r²SCAN+rVV10 at one k-point, without spin. A cell counts as relaxed if no force is over 0.15 eV/Å. A learned potential proposes how the ions follow a strain or a field, and directions in which it slides are pinned. That can leave one cell's modulus a fifth too high. The moduli are Voigt's averages, an upper bound. Neighbours are counted within 1.32 times the cation's usual distance to its three nearest anions, and their means are over the cations. The mean bond length averages each kind of bond's median. The formation energy is from the elements' crystals and molecules, whose runs had their own cutoff and k-meshes, with no correction. The electrons' responses are plain r²SCAN's. The spectrum is of independent electrons on a finer mesh, with the empty bands raised by HSE06's shift. Tauc's line is fitted where α is 30,000 to 200,000 per cm, and no gap is given where it ends well below the cells' lowest transitions. The index is at 633 nm, from ε∞ in a finite field, with that spectrum's dispersion.", "check_against_measurements": {"summary": "Against measurements on dense films and bulk glasses of oxides and oxynitrides, this method's mean error, and its root-mean-square error in a change, were: density 1% low and 5% (45 cases); Young's modulus 18% low and 21% (29 cases); index 1% high and 3% (34 cases); dielectric constant κ 3% low and 37% (76 cases); Tauc gap 13% low and 23% (31 cases, and 1 with no value). Over amorphous materials of all sorts, they were 1% high and 2% for 50 bond lengths, and 1% high and 13% for 53 coordination numbers. No formation energy or thermal conductivity was compared.", "properties": {"density": {"bar": "met", "least_change_taken_as_resolved": "12%"}, "Young's modulus": {"bar": "missed, with an error in a change of 21% (23% among films), against a bar of 11% and 64% for predicting no change", "least_change_taken_as_resolved": "26%"}, "refractive index": {"bar": "missed, with an error in a change of 4.1% among films, against a bar of 3.5% and 19% for predicting no change", "least_change_taken_as_resolved": "7%"}, "dielectric constant κ": {"bar": "missed, with an error in a change of 37% (45% among films), against a bar of 15% and 90% for predicting no change", "least_change_taken_as_resolved": "57%"}, "Tauc gap": {"bar": "missed, with an error in a change of 23%, against a bar of 9% and 39% for predicting no change", "least_change_taken_as_resolved": "26%"}, "mean bond length": {"bar": "missed, with an error in a change of 2.7% among films, against a bar of 2% and 22% for predicting no change", "least_change_taken_as_resolved": "4%"}, "mean coordination number": {"bar": "missed, with an error in a change of 13% (15% among films), against a bar of 10% and 69% for predicting no change", "least_change_taken_as_resolved": "17%"}}}, "atoms_in_the_cell": {"Ca": 10, "N": 20, "O": 38, "Si": 29}, "density_g_per_cm3": 2.793, "youngs_modulus_gpa": 121.898, "mean_coordination": 4.59, "mean_bond_length_angstrom": 1.949, "formation_energy_ev_per_atom": -2.413, "static_dielectric_constant": 8.052, "refractive_index": 1.734, "tauc_gap_ev": 5.787, "bulk_modulus_gpa": 80.826, "shear_modulus_gpa": 48.812, "electronic_dielectric_constant": 2.945, "hse06_gap_between_levels_at_gamma_ev": 4.771, "failures": [], "structure_from_the_learned_potential": {"cubic_cell_side_angstrom": 10.782, "positions_angstrom": {"Ca": [[6.859, 8.34, 9.603], [9.682, 3.612, 6.98], [7.109, 1.752, 5.343], [0.88, 5.844, 8.448], [4.188, 0.719, 8.661], [6.391, 3.536, 8.772], [0.336, 1.244, 4.633], [4.119, 7.442, 6.478], [4.221, 9.42, 1.773], [6.565, 1.796, 1.324]], "N": [[6.221, 4.302, 1.384], [7.756, 1.687, 10.078], [9.257, 6.04, 7.954], [5.992, 7.276, 0.874], [10.383, 2.875, 0.187], [5.084, 0.855, 4.78], [10.002, 1.742, 8.43], [1.872, 9.857, 2.916], [0.013, 8.371, 1.324], [8.175, 5.926, 5.406], [2.452, 9.801, 8.258], [1.694, 8.72, 5.667], [8.085, 10.507, 7.748], [4.183, 9.006, 4.348], [6.547, 6.233, 3.356], [10.32, 5.723, 10.569], [8.594, 7.231, 2.58], [7.106, 9.807, 5.001], [0.474, 3.81, 4.715], [2.451, 0.32, 5.556]], "O": [[7.344, 3.699, 6.72], [4.425, 5.438, 10.368], [6.01, 10.43, 9.681], [8.795, 3.984, 9.264], [3.605, 3.439, 1.281], [5.484, 9.596, 6.754], [1.164, 4.043, 7.226], [5.284, 7.248, 8.549], [1.803, 1.725, 1.207], [8.86, 7.543, 10.157], [4.122, 2.965, 9.484], [7.14, 5.609, 9.921], [2.024, 9.879, 0.219], [9.365, 9.626, 3.382], [10.613, 0.191, 1.251], [7.63, 0.872, 3.07], [4.409, 4.471, 3.568], [3.789, 2.947, 5.752], [4.385, 0.914, 1.532], [6.785, 9.18, 2.481], [0.134, 7.451, 3.832], [5.335, 5.221, 5.938], [9.136, 4.685, 3.18], [6.118, 1.517, 7.874], [0.651, 6.236, 6.082], [3.312, 7.944, 10.235], [2.964, 6.344, 8.178], [10.432, 2.336, 2.756], [0.729, 8.005, 9.599], [9.744, 8.079, 6.076], [6.754, 3.861, 4.211], [0.102, 10.51, 6.858], [0.711, 4.567, 1.985], [7.463, 7.949, 7.137], [2.892, 2.01, 3.516], [1.897, 4.465, 10.37], [2.814, 5.34, 5.416], [9.274, 1.423, 5.89]], "Si": [[7.054, 0.652, 8.912], [7.789, 10.128, 3.462], [0.988, 9.808, 1.498], [2.576, 9.603, 4.413], [10.597, 3.951, 3.219], [9.24, 2.445, 9.711], [4.095, 4.421, 5.152], [8.261, 5.969, 3.676], [9.935, 8.202, 2.781], [9.567, 0.631, 7.31], [0.192, 1.758, 1.31], [7.179, 9.488, 6.681], [8.714, 6.956, 6.714], [6.917, 4.763, 5.629], [3.99, 6.774, 9.301], [3.592, 1.513, 4.933], [3.238, 1.97, 1.916], [8.823, 5.686, 9.537], [2.102, 8.946, 9.651], [1.672, 10.076, 6.801], [5.914, 4.702, 2.976], [0.386, 7.672, 5.412], [3.457, 3.942, 10.539], [6.906, 7.533, 2.248], [10.379, 7.481, 10.712], [0.419, 4.393, 0.39], [6.063, 5.655, 0.394], [1.311, 4.734, 5.801], [5.324, 10.028, 5.082]]}}, "structure_relaxed_by_dft": {"cubic_cell_side_angstrom": 10.774, "positions_angstrom": {"Ca": [[6.853, 8.338, 9.589], [9.674, 3.607, 6.98], [7.1, 1.752, 5.344], [0.877, 5.843, 8.45], [4.155, 0.752, 8.683], [6.382, 3.533, 8.767], [0.308, 1.189, 4.616], [4.121, 7.442, 6.463], [4.22, 9.405, 1.752], [6.562, 1.784, 1.331]], "N": [[6.209, 4.303, 1.38], [7.743, 1.682, 10.074], [9.254, 6.032, 7.948], [5.985, 7.28, 0.869], [10.371, 2.887, 0.195], [5.079, 0.858, 4.773], [9.994, 1.737, 8.434], [1.861, 9.866, 2.915], [0.018, 8.369, 1.32], [8.173, 5.919, 5.397], [2.46, 9.794, 8.25], [1.696, 8.702, 5.663], [8.072, 10.499, 7.75], [4.182, 8.995, 4.334], [6.541, 6.235, 3.345], [10.3, 5.724, 10.569], [8.593, 7.231, 2.575], [7.11, 9.812, 4.995], [0.477, 3.783, 4.732], [2.448, 0.312, 5.543]], "O": [[7.341, 3.69, 6.721], [4.421, 5.439, 10.354], [5.986, 10.417, 9.679], [8.788, 3.978, 9.255], [3.601, 3.445, 1.285], [5.48, 9.577, 6.736], [1.168, 4.037, 7.246], [5.286, 7.237, 8.533], [1.809, 1.721, 1.186], [8.848, 7.56, 10.144], [4.116, 2.976, 9.479], [7.133, 5.605, 9.912], [2.032, 9.876, 0.216], [9.378, 9.621, 3.393], [10.602, 0.195, 1.228], [7.652, 0.886, 3.073], [4.399, 4.459, 3.574], [3.768, 2.943, 5.756], [4.385, 0.912, 1.524], [6.795, 9.188, 2.479], [0.147, 7.431, 3.825], [5.33, 5.212, 5.944], [9.142, 4.675, 3.177], [6.095, 1.517, 7.881], [0.637, 6.213, 6.084], [3.31, 7.935, 10.228], [2.956, 6.347, 8.162], [10.446, 2.33, 2.758], [0.727, 8.004, 9.583], [9.742, 8.072, 6.067], [6.752, 3.864, 4.208], [0.102, 10.498, 6.849], [0.728, 4.57, 1.996], [7.453, 7.937, 7.122], [2.89, 2.006, 3.507], [1.895, 4.486, 10.37], [2.809, 5.344, 5.423], [9.264, 1.42, 5.89]], "Si": [[7.038, 0.647, 8.913], [7.801, 10.128, 3.462], [0.991, 9.807, 1.492], [2.576, 9.59, 4.405], [10.606, 3.943, 3.228], [9.229, 2.443, 9.714], [4.085, 4.415, 5.158], [8.261, 5.962, 3.664], [9.939, 8.192, 2.779], [9.557, 0.624, 7.313], [0.198, 1.76, 1.3], [7.175, 9.479, 6.67], [8.712, 6.947, 6.705], [6.916, 4.758, 5.631], [3.988, 6.768, 9.287], [3.583, 1.51, 4.928], [3.236, 1.97, 1.909], [8.809, 5.676, 9.527], [2.102, 8.94, 9.638], [1.675, 10.062, 6.793], [5.901, 4.704, 2.975], [0.395, 7.653, 5.409], [3.453, 3.956, 10.538], [6.904, 7.536, 2.243], [10.365, 7.484, 10.701], [0.416, 4.401, 0.404], [6.059, 5.658, 0.399], [1.313, 4.719, 5.812], [5.321, 10.021, 5.065]]}}, "run_times": ["melt and quench on the learned potential PET-MAD-S 1.6 (with VASP's single points, to correct its pressure), 6 runs (97 to 104 atoms): 4,224 to 8,028 s each on 4 vCPUs (AMD EPYC).", "r²SCAN+rVV10 relaxation in VASP, 6 runs (97 to 104 atoms): 223 to 2,918 s each on 16 vCPUs (AMD EPYC, Intel Xeon).", "r²SCAN response to a field in VASP, 4 runs (97 to 104 atoms): 897 to 1,979 s each on 16 vCPUs (AMD EPYC, Intel Xeon).", "r²SCAN+rVV10 force constants in VASP, 4 runs (97 to 104 atoms): 477 to 1,005 s each on 16 vCPUs (AMD EPYC, Intel Xeon).", "r²SCAN+rVV10 elastic constants in VASP, 6 runs (97 to 104 atoms): 618 to 1,439 s each on 16 vCPUs (AMD EPYC, Intel Xeon).", "HSE06 levels in VASP, 4 runs (97 to 104 atoms): 109 to 413 s each on 16 vCPUs (AMD EPYC, Intel Xeon).", "r²SCAN optical spectrum in VASP, 4 runs (97 to 104 atoms): 509 to 714 s each on 16 vCPUs (AMD EPYC, Intel Xeon)."]}